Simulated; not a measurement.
{"formula": "SrSnO3", "space_group": "R-3c", "property": "lattice thermal conductivity", "of": {"temperature_K": 300}, "method": {"name": "the phonons' Boltzmann equation by relaxation times, with three-phonon and isotope scattering, and wave-like tunnelling between branches, on forces from r²SCAN", "program": "The DFT code and phono3py 4.13, with our own scripts for the force constants", "known_error": "In our tests near 300 K, some in PBEsol, crystals that were too anharmonic for this method or had imaginary modes came out at 0.3 to 4 times the measured value."}, "notes": ["The crystal is taken as perfectly ordered, and any mixing of its elements on one kind of site, as in a solid solution, would usually lower the conductivity, and greatly if their masses differ widely.", "Wavevectors q are in the reciprocal axes of the conventional cell.", "The values leave out spin–orbit coupling.", "The remaining notes are on the crystal's structure and ground state.", "The gap in r²SCAN is typically 20 to 30% too narrow, by our tests."], "caution": "Some of these results are doubtful; see the notes after them.", "structure": {"cell": {"a": 5.75, "c": 13.9}, "sites": [["Sr", "6a", 0, 0, 0.25], ["Sn", "6b", 0, 0, 0], ["O", "18e", 0.4389, 0, 0.25]], "relaxed_in": "r²SCAN", "starting_structure": "a calculated one from the Open Quantum Materials Database"}, "values": {"conductivity_W_per_m_K": null}, "ground_state": {"method": "r²SCAN", "program": "dft", "energy_above_hull_meV_per_atom": 0, "magnetic_order": "none"}, "notes_on_the_results": {"notes": ["The conductivity isn't settled, since the fitted force constants give imaginary phonons, among them one of 23i cm⁻¹ at q = (1/12, 1/12, 0) (in the Brillouin zone of R-3c), with 60% of its kinetic energy on O, 21% on Sr and 19% on Sn, so the crystal may be unstable at 0 K in this method, though the error from the fit or the k-points can be as large in a soft mode.", "With the imaginary modes simply left out, phono3py gives 2.5 W/(m K) at 300 K, as a mean over directions. That is by relaxation times and tunnelling, and without four-phonon scattering. It may be far off, and counts as no value. In our test in DFT, five real crystals with modes of up to 110i cm⁻¹ came out at 0.3 to 1.9 times their measured conductivities.", "Its harmonic spectrum, by frozen waves, leaves it unsettled whether any mode is imaginary. The lowest came out at 4i cm⁻¹ at Γ."]}, "run_times": {"this_property": ["Drawing of randomly displaced supercells: 1 s on 4 vCPUs (AMD EPYC).", "r²SCAN single point, 76 runs: from 10 s (30 atoms, 9 k-points) to 24 s (50 atoms, 2×2×2 k-mesh) on 4 vCPUs (AMD EPYC), summing to 22 min.", "r²SCAN single point, 24 runs (50 atoms): from 5 s (9 k-points) to 12 s (12 k-points) on 16 vCPUs, summing to 3.4 min.", "r²SCAN DFPT permittivity and Born charges with their ground state (10 atoms, 5×5×5 k-mesh, further k-points of its own for the field's response): 12 s on 16 vCPUs (AMD EPYC).", "phono3py, harmonic phonons, after a fit of force constants to given forces (10 atoms, 1,215 q-points): 15 s on 16 vCPUs (Intel Xeon).", "phono3py, phonon Boltzmann transport by relaxation times with three-phonon scattering, after a fit of force constants to given forces (10 atoms, 1,215 q-points): 91 s on 16 vCPUs (Intel Xeon).", "Together these used 2.9 vCPU-hours."]}}